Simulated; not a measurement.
{"formula": "La2ZnPdO6", "space_group": "P2_1/c", "property": "point defect", "of": {"defect": "Zn on La's site"}, "method": {"name": "r²SCAN supercell at one k-point, searched from several starting structures in PBEsol, relaxed in VASP, given its energies by single points in our DFT code, corrected for its size, and set against HSE06's band edges", "program": "VASP 6.6.1 for the supercells' structures, with our DFT code for their energies, our DFT code for the band edges and the permittivity, and pydefect 0.10.1 for the correction", "known_error": "This sort of defect wasn't checked systematically, but donors' levels deeper than 0.1 eV were 0.4 eV from measured ones on average, and anion vacancies' 0.6 eV, and localised holes were up to 0.8 eV too deep; formation energies were 0.5 eV off for Schottky and Frenkel pairs, nearly all in halides, and a like calculation of neutral oxygen vacancies was 0.8 eV off. All those tests but the oxygen vacancies' had VASP's energies for the supercells, and not our DFT code's. The cells weren't relaxed again in our DFT code, which would usually change the energies only slightly. A capture's relaxation and emission peak are more sensitive to that."}, "notes": ["Charges from +1 to −1 were calculated, in a supercell of 80 atoms whose images lie 11.2 Å apart. There, at one mean-value k-point, away from Γ, VASP relaxed ten defect structures with PBEsol, and then, with r²SCAN, the best at each charge that the defect held. A relaxation stops, often at its first step in the second functional, once it is predicted to gain under 4 meV more in the first or 8 meV in the second, and that gain is counted. One that runs out of steps may have up to 50 meV left. The size correction (after Kumagai and Oba) uses a static permittivity of 22 to 23 by axis.", "The remaining notes are on the crystal's structure and ground state.", "The gap of an oxide of Zn, Cd, In or tetravalent Sn in r²SCAN is often half the real one."], "caution": "Some of these results are doubtful; see the notes after them.", "values": {"host_band_gap_eV": 2.94, "stable_charges": [1, 0, -1], "transition_levels": [{"charges": "+1/0", "above_valence_band_eV": null, "below_conduction_band_eV": null}, {"charges": "0/-1", "above_valence_band_eV": null, "below_conduction_band_eV": null}], "formation_energy_with_fermi_level_at_valence_band_top_eV": {"+1": null, "0": 3.2, "-1": 3.65}, "formation_energy_with_fermi_level_in_mid_gap_eV": 2.18, "growth_for_these_energies": {"chemical_potentials_from_elements_at_0_K_eV": {"Zn": -2.33, "La": -7.79}, "in_equilibrium_with": ["solid ZnO from the Materials Project", "solid La₂Pd₂O₅ from the Materials Project", "solid La₂O₃ from the Materials Project"]}, "unpaired_electrons": {"+1": null, "0": 1, "-1": 0}, "capture_of_a_carrier": {"charge_before": 0, "captures": "electron", "zero_phonon_line_eV": 2.49, "relaxation_energy_eV": 0.51, "mean_phonon_energy_meV": 51, "huang_rhys_factor": 9.9, "classical_barrier_to_nonradiative_capture_eV": 1.95, "emission_peak_if_radiative_eV": 1.98, "emission_width_at_300_K_eV": 0.44}}, "structure": {"cell": {"a": 5.583, "b": 5.652, "c": 9.673, "beta": 125.22}, "sites": [["La", "4e", 0.2594, 0.0451, 0.7496], ["Zn", "2a", 0, 0, 0], ["Pd", "2d", 0.5, 0, 0.5], ["O", "4e", 0.169, 0.0186, 0.253], ["O", "4e", 0.2573, 0.7064, 0.0448], ["O", "4e", 0.3409, 0.213, 0.0456]], "relaxed_in": "r²SCAN", "starting_structure": "a calculated one from the Alexandria database"}, "ground_state": {"method": "r²SCAN", "program": "our DFT code", "energy_above_hull_meV_per_atom": 0, "magnetic_order": "none"}, "notes_on_the_results": {"notes": ["Aligned by the mean electrostatic potential, HSE06's valence-band top lies 0.97 eV below r²SCAN's, and its conduction-band bottom 0.30 eV above r²SCAN's, whose gap is 1.67 eV with the supercell's settings. Unless it is said below, a deep level stays put while those edges move, so its depth changes by that edge's shift.", "The formation energies and levels are from single points in our DFT code with r²SCAN, at the same k-point, on the structures that VASP relaxed: the perfect cell's and the defect's at charges of +1, 0 and −1, and also as the trapped hole distorts it. The elements' energies are our DFT code's too, as the chemical potentials are. The structures, the spins, the orbitals that decide which states count and the relaxation that follows a capture are VASP's. So are r²SCAN's own gap and band edges above, and the energy by which the perfect crystal traps a carrier, which therefore compares only roughly with the energies here.", "At the level (0/−1) the hole is localised on and around one O (one with 3 La, 1 Pd and 1 Zn neighbours). Its energy is taken from the orbital that it empties, in the distorted cell with that orbital filled, since r²SCAN would spread it out, and moves with the valence-band top from r²SCAN to HSE06.", "At a charge of −1, it has 4 O at 1.96 to 2.26 Å, where La had 8 O at 2.40 to 2.79 Å (of which 5 O are now 3.25 to 3.72 Å away), and lies 0.9 Å off the site. At a charge of +1, it has 6 O at 2.04 to 2.82 Å, where La had 8 O at 2.40 to 2.79 Å (of which 2 O are now 3.21 Å away), and lies 0.6 Å off the site, and one O atom has moved 1.3 Å towards the defect's site, and two O have formed a bond of 1.47 Å. At a charge of 0 the defect has the localised hole. 37% of its orbital is on one O, with 33% on one Pd nearby. The O's bond to Zn, of 2.01 Å, lengthens by 0.08 Å, its bond to Pd, of 2.01 Å, shortens by 0.08 Å, and its 3 bonds to La, of 2.35 to 3.10 Å, lengthen by between 0.00 and 0.35 Å. The O moves 0.27 Å relative to those neighbours.", "By these energies the crystal can't form from O₂ at 1000 K and 1 bar (−1.10 eV for O), so the growth that needs the least of that gas is taken, whether or not it is the best.", "At a charge of 0 the defect can capture an electron from the conduction-band bottom, which frees 2.49 eV. The atoms then move, by 2.5 amu^½ Å in mass-weighted distance, and give 0.51 eV to phonons, so the emission peaks at 1.98 eV. Of that relaxation, 0.18 eV is the correction for the cell's size, mostly for the ions' polarisation beyond it. The motion and its forces are only those within the cell. By the forces that set off that motion, the phonons' mean energy is 51 meV, and so the Huang–Rhys factor is 9.9. That makes the band 0.38 eV wide at half its height in the cold, and 0.44 eV at 300 K. The two states' parabolas cross 1.9 eV up, which is the classical barrier to capture without light. Any error in HSE06's gap passes into these energies. Stiff modes rule the phonons' mean energy, so the Huang–Rhys factor is a lower bound. The electron is taken from its band's edge, though by this method it first traps itself in this crystal, by perhaps 0.21 eV, which would lower the zero-phonon line by as much. In our tests in GaN, this method's emission peaks were 0.15 to 0.9 eV too low.", "By this method a hole also traps itself in the perfect crystal, by perhaps 0.15 eV, so no more than the rest of its depth binds it to the defect.", "By this method, the last hole at a charge of +1 is bound hardly more deeply, if at all, than one that traps itself in the perfect crystal, which gains perhaps 0.15 eV with its self-interaction avoided. So it may belong or pass to the host, and that charge may not be stable. The charge 0 is stable by only 0.09 eV, which is within this method's error, so it may not be stable at all. This Zn has no valence electron left to give once the defect's charge is −1, so at +1 the further holes are on the host's atoms. Only the nearest neighbours are listed, so longer bonds may be left out. In such a compound of Pd, HSE06's gap may be too wide as well as too narrow, and the levels' depths err with it. The edges' error also passes into the formation energies of charged states, and of those with a shallow or localised carrier.", "With two or more holes, this defect may have a lower structure than the search found, since two O atoms can then bond, and not every pair was tried. So the values that this is likeliest to change aren't given, and the others are for the structures that were found."]}, "run_times": {"this_property": ["Our DFT code, r²SCAN single point (20 atoms, 36 k-points): 16 s on 4 vCPUs (Intel Xeon).", "Our DFT code, HSE06 single point (20 atoms, 32 k-points): 1.9 min on 16 vCPUs (Intel Xeon).", "Our DFT code, r²SCAN single point with band energies (20 atoms, 72 k-points, bands at 4 k-points): 24 s on 4 vCPUs (Intel Xeon).", "Our DFT code, r²SCAN DFPT Γ-point phonons, permittivity and Born charges with their ground state (20 atoms, 75 k-points, further k-points of its own for the field's response): 82 s on 16 vCPUs (Intel Xeon).", "pydefect, finite-size charge corrections, 26 runs: 1 to 3 s each on 4 vCPUs, summing to 48 s.", "Our DFT code, r²SCAN single point, 5 runs (80 atoms, 1 k-point): from 29 s (charged cell) to 57 s on 4 vCPUs (Intel Xeon), summing to 3.3 min.", "Our DFT code, r²SCAN single point with band energies (20 atoms, 72 k-points, bands at 14 k-points): 36 s on 4 vCPUs (Intel Xeon).", "Its runs, timed or not, include those on the perfect crystal, and any on an element, but not those behind its hull of competing phases."]}}